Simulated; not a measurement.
{"formula": "Ca3Ni7In2", "space_group": "R-3m", "property": "optical response and colour of a metal", "method": {"name": "r²SCAN", "program": "dft", "known_error": "In our tests on 21 metals, its reflectance near 633 nm missed the measured one by 4 percentage points in the median, but by 19 to 28 in copper, TiN and AuAl₂, and in an earlier test by 38 in VN."}, "notes": ["The spectrum is that of independent particles, without local fields or spin–orbit coupling. The free electrons' damping isn't calculated, but taken as 0.1 eV. The transitions between bands are smeared by 0.1 eV, and their lifetimes, which would smooth peaks and dips, are left out.", "A reflectance is a flat surface's at normal incidence, and the colour is that of its mirror reflection in daylight. They and ε are means over polarisations. The film is free-standing and has that mean ε, and the sunlight is AM1.5G. The sphere is far smaller than the wavelength, and a value for a range is a mean over photon energy.", "The lowest plasmon is taken as the first energy at which ε₁ rises through zero with an ε₂ under 2, or under 5 if that zero is sharp. The strongest peak of energy loss can lie far higher. Over 8 eV ε₁ often grazes zero, so the plasmon can be many eV wide, and another zero could have counted. Its energy hasn't been tested against measurement."], "values": {"unscreened_plasma_energy_of_free_electrons_eV": 2.99, "least_unscreened_plasma_energy_over_polarisations_eV": 2.43, "polarisation_of_plasmon_and_onset": "along c", "lowest_plasmon_eV": 8.77, "interband_onset_eV": null, "reflectance_percent": {"450 nm": 44, "550 nm": 55, "633 nm": 59, "650 nm": 60}, "permittivity_at_633_nm": {"ε1": -6.3, "ε2": 14}, "interband_ε2": {"0.5 eV": 99, "0.75 eV": 55, "1 eV": 42, "1.25 eV": 27, "1.5 eV": 21, "2 eV": 14, "3 eV": 9.2, "5 eV": 4.2}, "plasmonic_quality_−ε1/ε2_at_633_nm": 0.44, "colour_CIELAB": {"L*": 79, "a*": 0, "b*": 10, "C*": 10}, "sunlight_absorbed_by_an_opaque_piece_percent": 39, "daylight_through_a_10_nm_film_percent": 34, "width_of_hyperbolic_range_eV": 0.0, "absorption_of_a_small_sphere_in_water_um2_per_um3": {"400 to 700 nm": 23, "700 to 1350 nm": 5.1}, "mean_interband_ε2_from_800_to_2500_nm": 43}, "structure": {"cell": {"a": 5.294, "c": 24.213}, "sites": [["Ca", "3a", 0, 0, 0], ["Ca", "6c", 0, 0, 0.1406], ["Ni", "3b", 0, 0, 0.5], ["Ni", "18h", 0.1604, 0.8396, 0.4202], ["In", "6c", 0, 0, 0.3308]], "relaxed_in": "r²SCAN", "starting_structure": "a calculated one from the Alexandria database"}, "ground_state": {"method": "r²SCAN", "program": "dft", "energy_above_hull_meV_per_atom": 98, "magnetic_order": "none"}, "notes_on_the_results": {"notes": ["The free electrons' plasma energy is 2.99 eV (2.4 across c and 3.9 along c). The plasmon is given for light polarised along c, where the crystal conducts best. With the transitions between bands, the lowest plasmon lies at 8.77 eV, where that polarisation's ε₁ rises through zero and ε₂, with the free electrons' part, is 1.9.", "For light polarised along c, the ε₂ of the transitions between bands is already over 1 at 0.3 eV, the lowest energy that is looked at, so no onset is given. A clear window, in which it stays under 1 just above the plasmon, is looked for only where the plasmon lies under 5 eV.", "At 633 nm, by axis, ε is −4.3 + 15i across c and −10 + 13i along c. Depending on the polarisation, it reflects 55% across c and 67% along c, a contrast of 12 points.", "The absorption of a small sphere of it in water has no strong, clear peak between 0.5 and 5 eV, but rises to 114 μm² per μm³ by 5 eV. The sphere's plasmon needs ε₁ near −3.5 and a small ε₂.", "From 2.88 eV to 3.66 eV, ε₁ is negative for one polarisation and positive for another, and that is the widest of several such stretches. But to count as hyperbolic it has to be larger in size than ε₂ in both, and no such range is 0.05 eV wide. Within that stretch it comes nearest at 3.48 eV, where ε is 2.3 + 9.8i across c and −3.9 + 10i along c."]}, "run_times": {"this_property": ["r²SCAN single point with independent-particle optics (12 atoms, 320 k-points, 202 bands, k·p interpolation between the k-points): 4.0 min on 4 vCPUs (Intel Xeon)."]}}